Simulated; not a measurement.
{"formula": "Cs2KSbCl6", "space_group": "P2_1/c", "property": "orbital make-up of the electronic states", "method": {"name": "r²SCAN+rVV10, with Löwdin's projections of the states", "program": "our DFT code", "known_error": "In our tests on 61 crystals, our DFT code and VASP agreed within 0.05 eV on a centre and 1 point on a share nine times in ten, but another choice of orbitals often changes a share by 10 to 60% of itself, and typically moves a centre by 0.1 eV, or by 0.3 for an early metal's d and 0.7 for a metal's p."}, "notes": ["Our DFT code projects the states on free atoms' orbitals, made orthogonal by Löwdin's method, and our own script averages over energy, so counts and shares are approximate.", "A shell's centre is the mean energy of the middle 80% of its filled states, over all its element's atoms, and its marks are the means around their 10% and 90% points. Its count includes its share of the bonds, so a formally empty shell has one too.", "Energies are from the valence-band top, and states are counted down to −17 eV. A shell may have gaps between its marks, so its centre is a mean and needn't be a level. Weight in a distant band can pull a mark far out, and the centre too.", "The shares of the highest filled and the lowest empty state are means over any states that are degenerate with them. Those within 0.3 eV can differ, since a flatter band nearby can outweigh that state.", "The rest of the states lies in shells that aren't named, such as most elements' outer s, or in no orbital, as between the atoms. Most metals' empty p shells aren't projected on, so their neighbours' counts and shares take in part of that weight.", "The empty d shell of Cs isn't projected on, so the other atoms' shares take in part of that weight.", "These states are calculated without spin–orbit coupling, which would split Cs 5p and Sb 5p.", "The remaining notes are on the crystal's structure and ground state.", "The gap of a halide in r²SCAN+rVV10 is typically 25 to 35% too narrow, by our tests.", "With spin–orbit coupling a gap in r²SCAN+rVV10 is usually too narrow, so it needn't be nearer the real one than the gap without."], "structure": {"cell": {"a": 7.681, "b": 7.917, "c": 13.543, "beta": 124.64}, "sites": [["Cs", "4e", 0.2652, 0.0524, 0.7508], ["K", "2a", 0, 0, 0], ["Sb", "2d", 0.5, 0, 0.5], ["Cl", "4e", 0.2067, 0.005, 0.2655], ["Cl", "4e", 0.2488, 0.6875, 0.0314], ["Cl", "4e", 0.3441, 0.2205, 0.0298]], "relaxed_in": "r²SCAN+rVV10", "starting_structure": "a calculated one from the Alexandria database"}, "values": {"filled_shells": {"Cs 5p": {"electrons_per_atom": 6.0, "centre_eV": -7.02, "lower_mark_eV": -7.1, "upper_mark_eV": -7.0}, "K 3p": {"electrons_per_atom": 6.0, "centre_eV": -12.16, "lower_mark_eV": -12.2, "upper_mark_eV": -12.1}, "Sb 5s": {"electrons_per_atom": 2.0, "centre_eV": -6.86, "lower_mark_eV": -11.8, "upper_mark_eV": -0.1}, "Sb 5p": {"electrons_per_atom": 1.9, "centre_eV": null, "lower_mark_eV": null, "upper_mark_eV": -3.8}, "Cl 3p": {"electrons_per_atom": 5.6, "centre_eV": -2.1, "lower_mark_eV": -3.7, "upper_mark_eV": -1.3}}, "shares_within_0.3_eV_of_the_valence_band_top_percent": {"Cl 3p": 73, "Sb 5s": 24, "the rest": 3}, "shares_within_0.3_eV_of_the_conduction_band_bottom_percent": {"Sb 5p": 58, "Cl 3p": 22, "the rest": 20}, "shares_of_the_highest_filled_state_percent": {"Cl 3p": 73, "Sb 5s": 24, "the rest": 2}, "shares_of_the_lowest_empty_state_percent": {"Sb 5p": 57, "Cl 3p": 18, "the rest": 25}}, "ground_state": {"method": "r²SCAN+rVV10", "program": "our DFT code", "energy_above_hull_meV_per_atom": 14, "magnetic_order": "none"}, "notes_on_the_results": {"notes": ["Part of Sb 5p lies far down, among the s bands, which pull its lower mark down to −14.5 eV, and can pull its centre too, which comes out at −5.21 eV, so neither is given as a value.", "The highest energy at which Cs 5p holds most of the states is −6.92 eV, and the next band begins 2.80 eV above that. The highest energy at which K 3p holds most of the states is −12.12 eV, and the next band begins 3.70 eV above that."]}, "run_times": {"this_property": ["Our DFT code, r²SCAN+rVV10 single point with density of states (20 atoms, 48 k-points, 280-point k-mesh for the density of states): 90 s on 16 vCPUs (Intel Xeon)."]}}